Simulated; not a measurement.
{"formula": "ScAgGaSn", "space_group": "Pmmm", "property": "orbital make-up of the electronic states", "method": {"name": "r²SCAN, with Löwdin's projections of the states", "program": "our DFT code", "known_error": "In our tests on 61 crystals, our DFT code and VASP agreed within 0.05 eV on a centre and 1 point on a share nine times in ten, but another choice of orbitals often changes a share by 10 to 60% of itself, and typically moves a centre by 0.1 eV, or by 0.3 for an early metal's d and 0.7 for a metal's p."}, "notes": ["Our DFT code projects the states on free atoms' orbitals, made orthogonal by Löwdin's method, and our own script averages over energy, so counts and shares are approximate.", "A shell's centre is the mean energy of the middle 80% of its filled states, over all its element's atoms, and its marks are the means around their 10% and 90% points. Its count includes its share of the bonds, so a formally empty shell has one too.", "Energies are from the Fermi level, and states are counted down to −12 eV, or −17 for Sc 3d, Ga 4s, Ga 4p, Sn 5s and Sn 5p. A shell may have gaps between its marks, so its centre is a mean and needn't be a level. Weight in a distant band can pull a mark far out, and the centre too.", "Densities of states are of both spins, and are converged to about 5%, except beside narrow peaks and in dips. Those at the Fermi level are averaged over about 0.1 eV, so beside a steep edge they take in its tail.", "The rest of the states lies in shells that aren't named, such as most elements' outer s, or in no orbital, as between the atoms. Most metals' empty p shells aren't projected on, so their neighbours' counts and shares take in part of that weight.", "The d shell of Sc is wide enough to take in part of the neighbours' states, so its weight in the filled states and at the Fermi level can be too high.", "These states are calculated without spin–orbit coupling, which would split Sn 5p.", "The remaining notes are on the crystal's structure and ground state.", "r²SCAN puts grey tin, the reference for Sn, about 0.1 eV per atom too far below white tin, the metal (against the real difference in Mehl et al., arXiv:2010.07168). So a metal's formation energy can be about 0.1 eV too high for each Sn atom, as our fit to measured intermetallics also finds, with a wide scatter. That changes its energy above the hull only where elemental Sn is a competing phase."], "structure": {"cell": {"a": 4.164, "b": 4.32, "c": 4.32}, "sites": [["Sc", "1a", 0, 0, 0], ["Ag", "1g", 0, 0.5, 0.5], ["Ga", "1d", 0.5, 0, 0.5], ["Sn", "1f", 0.5, 0.5, 0]], "relaxed_in": "r²SCAN", "starting_structure": "a calculated one from the Alexandria database"}, "values": {"filled_shells": {"Sc 3d": {"electrons_per_atom": 2.0, "centre_eV": -1.96, "lower_mark_eV": -6.2, "upper_mark_eV": -0.3}, "Ag 4d": {"electrons_per_atom": 9.8, "centre_eV": -5.28, "lower_mark_eV": -6.0, "upper_mark_eV": -4.0}, "Ga 4s": {"electrons_per_atom": 1.3, "centre_eV": -6.25, "lower_mark_eV": -9.5, "upper_mark_eV": -2.0}, "Ga 4p": {"electrons_per_atom": 2.3, "centre_eV": -3.29, "lower_mark_eV": -8.0, "upper_mark_eV": -0.7}, "Sn 5s": {"electrons_per_atom": 1.4, "centre_eV": -7.72, "lower_mark_eV": -9.9, "upper_mark_eV": -2.8}, "Sn 5p": {"electrons_per_atom": 2.8, "centre_eV": -3.4, "lower_mark_eV": -7.0, "upper_mark_eV": -0.9}}, "states_at_the_fermi_level_per_eV_per_atom": 0.33, "mean_states_per_eV_per_atom_in_ranges_from_the_fermi_level": {"−1.5 to 0 eV": 0.44, "−0.3 to 0 eV": 0.33, "0 to 0.3 eV": 0.38, "0 to 1.5 eV": 0.45}, "shares_at_the_fermi_level_percent": {"Sc 3d": 46, "Ga 4p": 19, "Sn 5p": 16, "Ag 4d": 4, "Ga 4s": 4, "Sn 5s": 2, "the rest": 9}, "states_at_the_fermi_level_per_eV_per_atom_of_its_element": {"Sc 3d": 0.6, "Ag 4d": 0.059, "Ga 4s": 0.054, "Ga 4p": 0.24, "Sn 5s": 0.03, "Sn 5p": 0.21}}, "ground_state": {"method": "r²SCAN", "program": "our DFT code", "energy_above_hull_meV_per_atom": 48, "magnetic_order": "none"}, "notes_on_the_results": {"notes": ["Within 1.5 eV of the Fermi level the density of states, per eV and atom and averaged over about 0.1 eV, is highest (0.59) at the upper end of that range. Within 1.5 eV of the Fermi level it is lowest (0.32) at −0.05 eV."]}, "run_times": {"this_property": ["Our DFT code, r²SCAN single point with density of states (4 atoms, 576 k-points, 3,600-point k-mesh for the density of states): 32 s on 4 vCPUs (AMD EPYC)."]}}